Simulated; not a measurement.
{"formula": "Ca2PtSn2", "space_group": "C2/m", "property": "Mössbauer parameters", "of": {"nucleus": "119Sn"}, "method": {"name": "r²SCAN", "program": "dft", "known_error": "In our tests its isomer shifts missed 27 measured ones by 0.12 mm/s on average, and its splittings were typically a quarter off, and too large for tin(II)."}, "notes": ["The parameters are for atoms at rest. Velocities are for the γ ray of 23.87 keV. The splitting has the sign of eQVzz, for the excited level's tabulated quadrupole moment Q of −132 mb (Stone, IAEA, INDC(NDS)-0833, 2021). A site's number counts its element's sites in the structure's order.", "The isomer shift is against CaSnO₃ or SnO₂, from the density at the nucleus by a straight line that is fitted to the measured shifts of 27 sites. How well it ranks similar crystals hasn't been tested.", "Spin–orbit coupling is left out, which can move the gradients at and beside Pt and Sn. In our tests it moved some heavy elements' by next to nothing, and Bi's in Bi₂Se₃ by over half."], "structure": {"cell": {"a": 11.127, "b": 4.611, "c": 11.156, "beta": 116.78}, "sites": [["Ca", "4i", 0.0021, 0, 0.3294], ["Ca", "4i", 0.1856, 0, 0.1161], ["Pt", "4i", 0.2789, 0, 0.661], ["Sn", "4i", 0.3439, 0, 0.4448], ["Sn", "4i", 0.4772, 0, 0.1184]], "relaxed_in": "r²SCAN", "starting_structure": "a calculated one from the Open Quantum Materials Database"}, "values": {"sites": {"Sn1": {"isomer_shift_mm_per_s": 1.87, "quadrupole_splitting_mm_per_s": -1.37, "Vzz_1e21_V_per_m2": 15.1, "asymmetry": 0.78, "Vzz_axis": "at 78° to its shortest bond (to Pt)"}, "Sn2": {"isomer_shift_mm_per_s": 1.91, "quadrupole_splitting_mm_per_s": -0.93, "Vzz_1e21_V_per_m2": 11.2, "asymmetry": 0.01, "Vzz_axis": "at 58° to its shortest bond (to Pt)"}}, "mean_isomer_shift_mm_per_s": 1.89}, "ground_state": {"method": "r²SCAN", "program": "dft", "energy_above_hull_meV_per_atom": 8, "magnetic_order": "none"}, "notes_on_the_results": {"notes": ["By Löwdin's projections, Sn1's valence shell holds 1.45 s and 2.96 p electrons, of which the p orbital along the axis of Vzz holds 0.86 electrons, and the two across it 1.05 each on average; Sn2's valence shell holds 1.43 s and 3.25 p electrons, of which the p orbital along the axis of Vzz holds 0.92 electrons, and the two across it 1.17 each on average. These counts move charge from anions to cations, so they compare only between sites with like neighbours, and to about 0.03 electron. In our tests such counts followed large changes of a gradient, but not always those of about 10%. In a few test crystals an s electron was worth about +3.6 mm/s of shift, and a p electron −0.4."]}, "run_times": {"this_property": ["r²SCAN single point with electric field gradients, 2 runs (10 atoms): 21 s (882 k-points) and 36 s (1,620 k-points) on 16 vCPUs (AMD EPYC).", "r²SCAN single point (10 atoms, 450 k-points): 19 s on 16 vCPUs (AMD EPYC).", "Together these used 20 vCPU-minutes."]}}